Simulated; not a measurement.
{"formula": "InSb", "space_group": "F-43m", "property": "a dopant's or impurity's charge states, levels and formation energy", "of": {"defect": "V on In's site"}, "series": ["Guests on In's site in InSb (F-43m)", "V on In's site in different crystals"], "results": {"r²SCAN+rVV10": {"method": {"name": "r²SCAN+rVV10 supercell at one k-point, searched from several starting structures in PBEsol, corrected for its size, and set against HSE06's band edges, with the energies of the states that are stable or nearly so from a larger supercell of 128 atoms at four k-points", "program": "VASP 6.6.1 for the supercells and the alignment of the band edges, and our DFT code for the host's permittivities, gap in HSE06 and competing phases, with our own scripts for the search, the relaxations and the size correction", "known_error": "As it's run here, against 45 measured levels of 3d metals on a site (19 in Si or Ge), this method was 0.21 eV off on average, or 17% of the gap (101% at worst), and mostly too high, where guessing mid-gap is 24% off. Any that it didn't find in the gap (8) count as at its edge. That missed our pass mark, since it often mistook the change from one guest to another. As it's run here, 30 levels of 3d metals were 0.19 eV from measured ones on average, or 22% of their mean depth, and mostly too high. Any that it didn't find in the gap (1) count as at its edge. For impurities of all sorts it missed our pass mark in Ge, since it lacked over a fifth of the levels and it often mistook the change from one guest to another: 29 levels were 24% of the gap off on average, and mostly too high. The tests of the method as it's run here weren't blind: the calculation, and our rules for which values count, were refined after results on those cases had been seen, though nothing was fitted to them. With earlier builds and no larger supercell, a blind test passed our mark on 28 levels of Ti to Cu, nearly all in tetrahedral semiconductors, whose depths were 0.18 eV from measured ones on average (21% of the mean depth), though both in gaps of over 3.5 eV were 0.8 eV too high. Formation energies were checked only for 8 interstitial 3d metals in Si, and were 0.43 eV (16%) from measured ones on average, and mostly too low.", "formation_energies": "They are VASP's, all lowered by 0.02 eV, which is our DFT code's difference from it on single points at a charge of 0, each with its own elements. That is because VASP's PAW files here are lighter."}, "values": {"host_band_gap_in_HSE06_eV": 0.36, "stable_charges": [0], "further_charges_may_be_stable": true, "transition_levels": [], "formation_energy_with_fermi_level_at_valence_band_top_eV": {"0": 1.28, "-1": 2.02}, "formation_energy_with_fermi_level_in_mid_gap_eV": 1.28, "growth_for_these_energies": {"favours_the_defect": "most", "chemical_potentials_from_elements_at_0_K_eV": {"V": -0.42, "In": -0.27}, "in_equilibrium_with": ["solid VSb from the Materials Project"]}, "unpaired_electrons": {"0": 2}}, "bader_charges": {"method": "Bader's partition of r²SCAN+rVV10's density in our DFT code, on VASP's structures and spins, in units of e. They are usually much smaller than formal charges.", "by_the_cell's_charge": {"0": {"guest": 1.05, "atom_that_it_replaces": 0.53, "nearest_neighbours": [{"element": "Sb", "count": 4, "mean_charge": -0.66, "in_the_perfect_crystal": -0.53}]}}}, "second_code": {"method": "Our DFT code repeated the stable states in r²SCAN+rVV10 as single points on VASP's structures and spins, with its own PAW files and its own energies of the elements. It then searched each for a lower electronic state, with the spin free and the atoms held. The structures, the band edges, any change in a larger supercell and any hydrogen-like estimate are taken from the first calculation, so those aren't checked.", "formation_energy_from_the_elements_in_mid_gap": {"VASP_eV": 1.14, "dft_eV": 1.12, "difference_as_percent": -1.7}, "search_by_charge": {"0": "It found no state more than 0.05 eV lower."}}}, "HSE06": {"method": {"name": "HSE06 supercell at one k-point, with the atoms relaxed from where r²SCAN+rVV10 left them after a search in PBEsol, and corrected for its size, with r²SCAN+rVV10's changes of energy in a larger supercell of 128 atoms at four k-points", "program": "Our DFT code, after the semilocal runs in VASP 6.6.1, with our own scripts for the search, the relaxations and the size correction", "known_error": "As it's run here, against 45 measured levels of 3d metals on a site (19 in Si or Ge), this method was 0.18 eV off on average, or 16% of the gap (101% at worst), where guessing mid-gap is 24% off. Any that it didn't find in the gap (7) count as at its edge. That missed our pass mark, since it often mistook the change from one guest to another. As it's run here, 30 levels of 3d metals were 0.18 eV from measured ones on average, or 21% of their mean depth. Any that it didn't find in the gap (5) count as at its edge. For impurities of all sorts it missed our pass mark in Ge, since it lacked over a fifth of the levels and it often mistook the change from one guest to another: 30 levels were 24% of the gap off on average, and mostly too high. The tests of the method as it's run here weren't blind: the calculation, and our rules for which values count, were refined after results on those cases had been seen, though nothing was fitted to them."}, "values": {"host_band_gap_eV": 0.36, "stable_charges": [0], "transition_levels": []}}, "DD-RSH-CAM": {"method": {"name": "DD-RSH-CAM supercell at one k-point, with the atoms relaxed from where r²SCAN+rVV10 left them after a search in PBEsol, and corrected for its size, with r²SCAN+rVV10's changes of energy in a larger supercell of 128 atoms at four k-points", "program": "Our DFT code, after the semilocal runs in VASP 6.6.1, with our own scripts for the search, the relaxations and the size correction", "known_error": "As it's run here, against 42 measured levels of 3d metals on a site (19 in Si or Ge), this method was 0.23 eV off on average, or 19% of the gap (89% at worst), where guessing mid-gap is 24% off. Any that it didn't find in the gap (7) count as at its edge. That missed our pass mark, since it often mistook the change from one guest to another. It gave no value for 3 more. As it's run here, 27 levels of 3d metals were 0.44 eV from measured ones on average, or 51% of their mean depth. We count that as a miss. Any that it didn't find in the gap (7) count as at its edge. It gave no value for 3 more, which may be the harder ones. For impurities of all sorts it missed our pass mark in Ge, since it lacked over a fifth of the levels and it often mistook the change from one guest to another: 30 levels were 23% of the gap off on average, and mostly too high. The tests of the method as it's run here weren't blind: the calculation, and our rules for which values count, were refined after results on those cases had been seen, though nothing was fitted to them."}, "values": {"host_band_gap_eV": 0.44, "stable_charges": [0, -1], "transition_levels": [{"charges": "0/-1", "above_valence_band_eV": 0.34, "below_conduction_band_eV": 0.1}]}}}, "agreement": "The functionals r²SCAN+rVV10, HSE06 and DD-RSH-CAM disagree on whether this defect can turn negative (an acceptor level): in r²SCAN+rVV10 and HSE06 it is stable at a charge of 0; in DD-RSH-CAM at 0 and −1. A level counts here however deep it is, and needn't dope the crystal. Further charges may be stable in r²SCAN+rVV10. No level has a value in two of them. These results aren't independent: the hybrids start from r²SCAN+rVV10's structures and spins, or from each other's, and try no other charge, and r²SCAN+rVV10 takes HSE06's band edges.", "formation_energy_from_the_elements_in_mid_gap": {"about": "The guest comes from its element at 0 K, and any atom that it replaces returns to its own, so no compound limits their chemical potentials. The Fermi level is in the middle of HSE06's gap, and each method has its own lowest charge there. The elements have r²SCAN's structures and magnetic orders in each method, but for weak moments and moves worth under 0.05 eV, and any change that r²SCAN found in a larger supercell is added in each. Unless it's noted otherwise, the r²SCAN and rev-vdW-DF2 values are VASP's, shifted by our DFT code's difference from it on single points in r²SCAN. The HSE06 value comes from the same code and supercells as its levels, with no dispersion forces. The rev-vdW-DF2 value comes from single points in VASP on r²SCAN's structures and spins, at each charge within 0.5 eV of the lowest in r²SCAN. HSE06's and rev-vdW-DF2's formation energies haven't been checked against measurements. HSE06's value rests on elemental V, and a hybrid is poorly suited to a metal with partly filled d bands.", "r²SCAN+rVV10": {"program": "VASP, shifted towards our DFT code", "charge": 0, "energy_eV": 1.12}, "HSE06": {"program": "our DFT code", "charge": 0, "energy_eV": 0.54, "by_charge_with_fermi_level_at_valence_band_top_eV": {"0": 0.54}}, "rev-vdW-DF2": {"program": "VASP, shifted towards our DFT code", "charge": 0, "energy_eV": 1.38}, "agreement": {"on_the_sign": "they agree", "spread_eV": 0.84, "spread_as_percent_of_the_mean_size": 83}}, "explaining_quantities": {"about": "These are for the first supercell, and the charges that came out stable, except those whose energy is only an estimate. Each functional relaxes from the last one's structure, and stops once it's predicted to gain under 8 meV more (16 in r²SCAN, after its first step), so distances may be a few hundredths of an Å off its own minimum, or still the last one's. One k-point can split bonds that should be equal, by as much as 6% for a soft centre in a narrow gap, and so a splitting of that size doesn't show a real distortion. A guest's move off its site may be false too. Orbitals are Kohn–Sham ones at the supercell's one k-point, which misses the band edges, and count from that functional's own valence-band top with no correction for the cell's charge, so they aren't transition levels. The nearest atoms needn't all be bonded.", "host_band_edges_on_r²SCAN+rVV10's_structure_with_the_mean_potentials_aligned": {"r²SCAN+rVV10": {"valence_band_top_eV": 0.0, "conduction_band_bottom_eV": 0.11}, "HSE06": {"valence_band_top_eV": -0.2, "conduction_band_bottom_eV": 0.16}}, "host_static_permittivity_in_HSE06_principal_values": [16.0, 16.0, 16.0], "r²SCAN+rVV10": {"moments_and_shares": "within VASP's atomic spheres", "nearest_atoms_of_the_replaced_atom_Å": {"Sb": [2.82, 2.82, 2.82, 2.82]}, "by_charge": {"0": {"nearest_atoms_Å": {"Sb": [2.7, 2.7, 2.7, 2.7]}, "guest_off_its_site_Å": 0.12, "largest_move_of_a_host_atom_Å": 0.21, "the_cell's_moment_μB": 2, "moment_on_the_guest_μB": 2.16, "highest_filled_orbital": {"eV": -0.16, "percent_on_the_guest": 4}, "lowest_empty_orbital": {"eV": 0.55, "percent_on_the_guest": 64}}}}, "HSE06": {"moments_and_shares": "Hirshfeld's and Voronoi's, in our DFT code", "nearest_atoms_of_the_replaced_atom_Å": {"Sb": [2.82, 2.82, 2.82, 2.82]}, "by_charge": {"0": {"nearest_atoms_Å": {"Sb": [2.72, 2.72, 2.72, 2.72]}, "guest_off_its_site_Å": 0.11, "largest_move_of_a_host_atom_Å": 0.18, "the_cell's_moment_μB": 2, "moment_on_the_guest_μB": 2.33, "highest_filled_orbital": {"eV": -0.22, "percent_on_the_guest": 2}, "lowest_empty_orbital": {"eV": 0.98, "percent_on_the_guest": 48}}}}, "DD-RSH-CAM": {"moments_and_shares": "Hirshfeld's and Voronoi's, in our DFT code", "nearest_atoms_of_the_replaced_atom_Å": {"Sb": [2.82, 2.82, 2.82, 2.82]}, "by_charge": {"0": {"nearest_atoms_Å": {"Sb": [2.75, 2.75, 2.76, 2.76]}, "guest_off_its_site_Å": 0.17, "largest_move_of_a_host_atom_Å": 0.18, "the_cell's_moment_μB": 2, "moment_on_the_guest_μB": 2.59, "highest_filled_orbital": {"eV": -0.18, "percent_on_the_guest": 2}, "lowest_empty_orbital": {"eV": 0.56, "percent_on_the_guest": 23}}, "-1": {"nearest_atoms_Å": {"Sb": [2.75, 2.75, 2.76, 2.76]}, "guest_off_its_site_Å": 0.09, "largest_move_of_a_host_atom_Å": 0.11, "the_cell's_moment_μB": 3, "moment_on_the_guest_μB": 2.8, "highest_filled_orbital": {"eV": -0.15, "percent_on_the_guest": 2}, "lowest_empty_orbital": {"eV": 1.6, "percent_on_the_guest": 2}}}}}, "structure": {"host": {"relaxed_in": "r²SCAN+rVV10", "relaxed_by": "our DFT code", "cell": {"a": 6.521}, "sites": [["In", "4a", 0, 0, 0], ["Sb", "4c", 0.25, 0.25, 0.25]], "starting_structure": "a measured one from the Crystallography Open Database"}, "defect_in_r²SCAN+rVV10": {"supercell_vectors_Å": [[9.781, 0.0, -9.781], [0.0, 9.781, -9.781], [9.781, 9.781, 0.0]], "the_16_nearest_atoms_from_the_guest_by_charge_Å": {"0": [["Sb", -1.58, -1.47, 1.61], ["Sb", 1.62, -1.47, -1.58], ["Sb", -1.51, 1.66, -1.5], ["Sb", 1.52, 1.64, 1.52], ["In", 0.03, -3.14, -3.24], ["In", -3.25, -3.14, 0.02], ["In", 0.01, -3.13, 3.28], ["In", 3.28, -3.13, 0.02], ["In", -3.22, 0.16, -3.22], ["In", 3.24, 0.16, 3.24], ["In", 3.28, 0.14, -3.24], ["In", -3.25, 0.13, 3.28], ["In", 0.02, 3.35, -3.22], ["In", -3.22, 3.35, 0.02], ["In", 0.02, 3.35, 3.24], ["In", 3.24, 3.35, 0.02]]}}}, "notes": {"on all the methods": ["Charges from +2 to −2 were calculated, in a supercell of 54 atoms whose images lie 13.8 Å apart. There, at one mean-value k-point, away from Γ, VASP relaxed 33 defect structures with PBEsol, and then, with r²SCAN+rVV10, the best at each charge that the defect held. A relaxation stops, often at its first step in the second functional, once it is predicted to gain under 4 meV more in the first or 8 meV in the second (16 after its first step), and that gain is counted. One that runs out of steps may have up to 50 meV left. The size correction (after Kumagai and Oba) uses a static permittivity of 16.0, from our DFT code's perturbation theory with HSE06. That permittivity may not be converged. Of the structures in PBEsol, 8 began from random distortions, at charges of 0 and −1. Where PBEsol left other forms near the best there, the lowest few were relaxed in r²SCAN+rVV10 too. That stage found no clearly lower state that is counted.", "Only the nearest neighbours are listed, so longer bonds may be left out.", "Every value leaves out spin–orbit coupling.", "The host was relaxed with its symmetry kept. On a coarser k-mesh that both codes took, VASP's gap with the supercell's PAW files differs from our DFT code's in HSE06 by +0.021 eV (+5.8%), and in DD-RSH-CAM by +0.098 eV (+22.5%). The conduction-band bottom is set by our DFT code's gap, so depths below it from VASP's cells would change by as much against VASP's own.", "DD-RSH-CAM's share of exact exchange comes from the electronic permittivity in HSE06, since r²SCAN nearly closes the gap, and wasn't made self-consistent. Fitted to the screening in the random-phase approximation on r²SCAN's bands, its inverse range is 1.12 Å⁻¹.", "Spin–orbit coupling closes the host's gap in r²SCAN, or nearly does, and may invert its bands, so that gap's change may understate how far the edges move.", "The search can still miss a lower structure. In 91 settled defects of a random sample, twelve further random starting structures at each charge that they held lowered the least energy at some Fermi level by over 0.1 eV in 11, in r²SCAN's first supercell. The median of those falls was 0.4 eV (17% of the gap), and the largest 1.9 eV. Counting unstable charges too, 27 of 424 states fell by over 0.1 eV. This record's values include no such further random structures.", "To scale any error here, 0.1 eV is 28% of this crystal's gap in HSE06. The tests and other runs of ours that the methods' notes cite mostly used earlier builds of the programs."], "on r²SCAN+rVV10": ["Aligned by the mean electrostatic potential, HSE06's valence-band top lies 0.20 eV below r²SCAN+rVV10's, and its conduction-band bottom 0.05 eV above r²SCAN+rVV10's, whose gap is 0.11 eV with the supercell's settings. Spin–orbit coupling is left out, and may narrow that gap by up to a few tenths of an eV. Unless it is said below, a deep level stays put while those edges move, so its depth changes by that edge's shift.", "With r²SCAN+rVV10, VASP also relaxed the states that are stable or nearly so in a larger supercell, of 128 atoms whose images lie 18.4 Å apart, and corrected them likewise. That changed their energies by +0.02 eV at 0 and +0.11 eV at −1. In that cell they and the perfect crystal were last relaxed with four k-points in place of one, which by itself changed their energies by up to 0.07 eV. The results include those changes, while the structures are the first cell's. Any other charge takes the change of the nearest one that was repeated. Counting from the valence-band top, the first cell alone gave no level in the gap.", "The defect is neutral at every Fermi level, with no level in the gap. No negative state was found to be stable in the gap (though the crossing (0/−1) lies only 0.38 eV inside the conduction band).", "At a charge of 0, with two unpaired electrons and 87% of the atoms' spin on one V, it has 4 Sb at 2.70 Å, where In had 4 Sb at 2.82 Å.", "Where V has a partly filled d or f shell, its levels are less sure, since r²SCAN misplaces such a shell. At a charge of +2 a state with two unpaired electrons lay lowest in PBEsol, but had some of its charge in a band. So the one that was kept, with no unpaired electrons, may be an excited state, and that charge more stable than it seems.", "With the Fermi level at the valence-band top, the formation energy is 3.45 eV at a charge of −2. By these runs that charge is never stable, and in a larger cell the defect may not keep it.", "No formation energy is given at a charge of +2, where the spin that lay lowest in PBEsol had some of its charge in a band, so that the one that was kept may be an excited state.", "The chemical potentials rest on energies at 0 K in r²SCAN+rVV10, by our DFT code, of the elements, the host and any competing phases, each relaxed within its symmetry and searched for lower magnetic states in small cells. Those phases were picked from lists of known and predicted crystals by earlier calculations and learned potentials' estimates, so one may have been missed. Unmeasured cells that seem to be only the host with a little of the guest weren't counted.", "The formation energy depends only on the difference between the two chemical potentials, and other pairs may give the same."], "on HSE06": ["Our DFT code then relaxed the perfect cell and five of the defect's structures in HSE06, on the same lattice but without dispersion forces. The perfect cell's atoms hardly moved. The valence-band top is the perfect cell's highest level, moved by HSE06's step from its k-point to the true top, and the gap of 0.4 eV is HSE06's by our DFT code. Spin–orbit coupling is left out, and may narrow that gap by up to a few tenths of an eV.", "At each structure's end our DFT code searched for a lower electronic state, with the net spin free. The atoms were held in that search, so it can miss a state that is lower only once they have moved. At a charge of +2 it found a state 0.80 eV lower, with a net moment of 2.0 μB, which isn't counted, since a carrier is in a band or a wide orbital there, which gains too much by exchange with itself in so small a cell.", "With r²SCAN+rVV10, VASP also relaxed the states that are stable or nearly so in a larger supercell, of 128 atoms whose images lie 18.4 Å apart, and corrected them likewise. That changed their energies by +0.02 eV at 0 and +0.11 eV at −1. In that cell they and the perfect crystal were last relaxed with four k-points in place of one, which by itself changed their energies by up to 0.07 eV. HSE06 wasn't run in that cell, and its energies at those charges are given the same changes. Any other charge takes the change of the nearest one that was repeated.", "The defect is neutral at every Fermi level, with no level found in the gap. No positive state was found to be stable in the gap. No negative state was found to be stable in the gap (though the crossing (0/−1) lies only 0.17 eV inside the conduction band).", "Counting from the valence-band top, the study from r²SCAN+rVV10's energies, in the same gap, has no level in the gap.", "At a charge of 0, with two unpaired electrons and 87% of the atoms' spin on one V, it has 4 Sb at 2.72 Å, where In had 4 Sb at 2.82 Å.", "The defect's own relaxation in HSE06 gained 0.00 eV at +2, 0.01 eV at 0, 0.03 eV at −1 and 0.02 eV at −2.", "Where V has a partly filled d or f shell, its levels are less sure, since its starting structures and spins come from semilocal functionals, and a hybrid too can misplace such a shell."], "on DD-RSH-CAM": ["Our DFT code then relaxed the perfect cell and five of the defect's structures in DD-RSH-CAM, on the same lattice but without dispersion forces. The perfect cell's atoms hardly moved. The valence-band top is the perfect cell's highest level, moved by DD-RSH-CAM's step from its k-point to the true top, and the gap of 0.4 eV is DD-RSH-CAM's by our DFT code. Spin–orbit coupling is left out, and may narrow that gap by up to a few tenths of an eV. DD-RSH-CAM's share of exact exchange falls from 100% at short range to 7% at long range, which is the inverse of the crystal's electronic permittivity, and is half way between at 0.4 Å.", "At each structure's end our DFT code searched for a lower electronic state, with the net spin free. The atoms were held in that search, so it can miss a state that is lower only once they have moved. For the states that count it found none more than 0.03 eV lower.", "With r²SCAN+rVV10, VASP also relaxed the states that are stable or nearly so in a larger supercell, of 128 atoms whose images lie 18.4 Å apart, and corrected them likewise. That changed their energies by +0.02 eV at 0 and +0.11 eV at −1. In that cell they and the perfect crystal were last relaxed with four k-points in place of one, which by itself changed their energies by up to 0.07 eV. DD-RSH-CAM wasn't run in that cell, and its energies at those charges are given the same changes. Any other charge takes the change of the nearest one that was repeated.", "As the Fermi level rises through the gap, the defect's charge goes from 0 to −1. (0/−1) lies 0.34 eV above the valence-band top and 0.10 eV below the conduction-band bottom. No positive state was found to be stable in the gap.", "Counting from the valence-band top, the study from r²SCAN+rVV10's energies, in HSE06's gap of 0.4 eV, has no level in the gap.", "At a charge of 0, with two unpaired electrons and 81% of the atoms' spin on one V, it has 4 Sb at 2.76 Å, where In had 4 Sb at 2.82 Å. At a charge of −1, with three unpaired electrons and 93% of the atoms' spin on one V, it has 4 Sb at 2.76 Å, where In had 4 Sb at 2.82 Å.", "In DD-RSH-CAM some of the charge is in a band at a charge of +2 and −2, so those are left out.", "The defect's own relaxation in DD-RSH-CAM gained 0.04 eV at 0 and 0.08 eV at −1.", "Where V has a partly filled d or f shell, its levels are less sure, since its starting structures and spins come from semilocal functionals, and a hybrid too can misplace such a shell.", "The level (0/−1) lies so near the conduction-band bottom that the charge −1 may not be stable."]}, "run_times": ["HSE06 single point, with a search for lower states, in our DFT code (54 atoms): 302 s on 8 vCPUs (AMD EPYC).", "HSE06 relaxation, with a search for lower states, in our DFT code, 6 runs (54 atoms): 134 to 3,046 s each on 8 vCPUs (AMD EPYC, Intel Xeon).", "HSE06 band edges of the host in our DFT code (2 atoms): 6 s on 16 vCPUs (AMD EPYC).", "DD-RSH-CAM single point, with a search for lower states, in our DFT code (54 atoms): 335 s on 8 vCPUs (AMD EPYC).", "DD-RSH-CAM relaxation, with a search for lower states, in our DFT code, 6 runs (54 atoms): 185 to 6,386 s each on 8 vCPUs (AMD EPYC, Intel Xeon).", "DD-RSH-CAM band edges of the host in our DFT code (2 atoms): 7 s on 16 vCPUs (AMD EPYC).", "HSE06 single point of a reference in our DFT code, 2 runs (1 atoms): 14 to 24 s each on 8 vCPUs (AMD EPYC).", "r²SCAN+rVV10 single point, with a search for lower states, in our DFT code, 2 runs (54 atoms): 51 to 298 s each on 8 vCPUs (AMD EPYC, Intel Xeon).", "r²SCAN+rVV10 single point of a reference in our DFT code, 2 runs (1 atoms): 3 s each on 8 vCPUs (AMD EPYC)."]}